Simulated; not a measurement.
{"formula": "RbLi2AsI6", "space_group": "R-3", "property": "spin–orbit splittings at the band edges", "method": {"name": "r²SCAN with spin–orbit coupling", "program": "dft", "known_error": "In our tests on 11 semiconductors with no atom heavier than tellurium, r²SCAN's split-off energies were typically 5% under the measured ones (in Carrier and Wei, arXiv:cond-mat/0403409), while its gaps are usually too narrow, and its spin splittings have had only one test against measurement (Sakano et al., arXiv:1205.3005)."}, "notes": ["The bands, and so the gap, were made self-consistent with spin–orbit coupling, with no atom moved.", "The crystal has an inversion, which with time reversal keeps every level twofold, so no band's spins are split.", "Coordinates of k are in the reciprocal axes of the conventional cell.", "The remaining notes are on the crystal's structure and ground state.", "The gap of a halide in r²SCAN+rVV10 is typically 25 to 35% too narrow, by our tests.", "With spin–orbit coupling a gap in r²SCAN+rVV10 is usually too narrow, so it needn't be nearer the real one than the gap without."], "structure": {"cell": {"a": 7.29, "c": 25.491}, "sites": [["Rb", "3a", 0, 0, 0], ["Li", "6c", 0, 0, 0.1666], ["As", "3b", 0, 0, 0.5], ["I", "18f", 0.0096, 0.3269, 0.4351]], "relaxed_in": "r²SCAN+rVV10", "starting_structure": "a calculated one from the Alexandria database"}, "values": {"r²SCAN_gap_without_the_coupling_eV": 2.87, "r²SCAN_gap_with_the_coupling_eV": 2.64, "valence_top_at": "near k = (0.11, 0.11, 0.5)", "conduction_bottom_at": "zone-boundary point k = (0, 0, 1.5)", "valence_spin_splitting_meV": 0, "valence_spin_splitting_coefficient_α_eV_Å": 0, "conduction_split_off_energy_eV": 0.14, "conduction_spin_splitting_meV": 0, "conduction_spin_splitting_coefficient_α_eV_Å": 0}, "ground_state": {"method": "r²SCAN+rVV10", "program": "dft", "energy_above_hull_meV_per_atom": 39, "magnetic_order": "none"}, "notes_on_the_results": {"notes": ["Without the coupling, the conduction edge at the zone-boundary point k = (0.5, 0, 0.5) has three levels within 275 meV. With it, the second pair of levels there lies 210 meV higher than the first, and the third 322 meV higher. That fits one threefold level which the crystal field has split, with a split-off energy of 142 meV, though the levels' orbitals weren't examined.", "Without the coupling, the valence edge isn't a threefold level that lies clear of the other bands, so it gets no split-off energy."]}, "run_times": {"this_property": ["r²SCAN single point, 2 runs (10 atoms): 7 s (25 k-points) and 15 s (100 k-points) on 4 vCPUs (Intel Xeon).", "r²SCAN single point with band energies, 3 runs (10 atoms, 25 k-points): from 26 s (bands at 52 k-points) to 36 s (bands at 30 k-points) on 4 vCPUs (Intel Xeon), summing to 94 s.", "r²SCAN single point with band energies (10 atoms, 25 k-points, bands at 67 k-points): 11 s on 16 vCPUs (Intel Xeon).", "r²SCAN+SOC single point with band energies (10 atoms, 25 k-points, with a search for the band edges over many further k-points): 16 s on 16 vCPUs (Intel Xeon).", "Together these used 15 vCPU-minutes."]}}